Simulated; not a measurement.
{"series": "Ions by the loss of Me from MMe2(CH2Ph), in the gas", "what_changes": "the central atom, M", "about": "These values are gathered from the members' own records, and the series may have further members that aren't given here. A pair of members is compared in the methods that have both. The methods disagree on it if two put it in opposite orders, each by more than any stated margin, and it's otherwise too close to tell if one is within that margin. Signs are counted likewise. A percentage is null where the mean size is within the margin. Agreement between methods doesn't show that they're right.", "quantities": [{"quantity": "the threshold at 0 K of dissociative attachment, with the electron on what is lost, in eV", "methods_and_checks": ["A threshold is the least energy that an electron has to bring for the parts at rest, with no barrier or resonance calculated, and a negative one means that the step gives out energy. Single points in PySCF, in a triple-zeta basis with diffuse functions (quadruple zeta for CCSD(T)), on ωB97X-D3(BJ) structures, with a shared spin–orbit shift and, unless the value is vertical, zero-point energy. A member may never have been made. Each ion has the lowest form that any start reached. Other isomers weren't searched for, and may lie lower. Thresholds of attachment aren't checked against measurements."], "members": [{"member": "e⁻ + BMe2(CH2Ph) → BMe(CH2Ph) + CH3⁻", "ωB97M-V": 4.47, "PBE0-D3(BJ)": 4.39, "r²SCAN-D4": 4.22, "B2GP-PLYP-D3(BJ)": 4.4, "CCSD(T)": 4.37}, {"member": "e⁻ + AlMe2(CH2Ph) → AlMe(CH2Ph) + CH3⁻", "ωB97M-V": 3.59, "PBE0-D3(BJ)": 3.46, "r²SCAN-D4": 3.39, "B2GP-PLYP-D3(BJ)": 3.5, "CCSD(T)": 3.49}, {"member": "e⁻ + GaMe2(CH2Ph) → GaMe(CH2Ph) + CH3⁻", "ωB97M-V": 3.14, "PBE0-D3(BJ)": 3.15, "r²SCAN-D4": 3.05, "B2GP-PLYP-D3(BJ)": 3.19}, {"member": "e⁻ + InMe2(CH2Ph) → InMe(CH2Ph) + CH3⁻", "ωB97M-V": 2.63, "PBE0-D3(BJ)": 2.6, "r²SCAN-D4": 2.46, "B2GP-PLYP-D3(BJ)": 2.62}], "agreement": {"margin": 0.05, "all methods": {"on_each_member's_sign": {"agree": 4, "disagree": 0}, "on_each_pair's_order": {"agree": 6, "disagree": 0}}, "PBE0-D3(BJ) against ωB97M-V": {"on_each_member's_sign": {"agree": 4, "disagree": 0}, "on_each_pair's_order": {"agree": 6, "disagree": 0}, "mean_difference": -0.0575, "mean_absolute_difference_as_percent_of_the_mean_size": 1.8, "mean_absolute_difference_in_changes_between_members_as_percent_of_their_mean_size": 7.9}, "r²SCAN-D4 against ωB97M-V": {"on_each_member's_sign": {"agree": 4, "disagree": 0}, "on_each_pair's_order": {"agree": 6, "disagree": 0}, "mean_difference": -0.177, "mean_absolute_difference_as_percent_of_the_mean_size": 5.1, "mean_absolute_difference_in_changes_between_members_as_percent_of_their_mean_size": 8.5}, "B2GP-PLYP-D3(BJ) against ωB97M-V": {"on_each_member's_sign": {"agree": 4, "disagree": 0}, "on_each_pair's_order": {"agree": 6, "disagree": 0}, "mean_difference": -0.03, "mean_absolute_difference_as_percent_of_the_mean_size": 1.6, "mean_absolute_difference_in_changes_between_members_as_percent_of_their_mean_size": 8.0}, "CCSD(T) against ωB97M-V": {"on_each_member's_sign": {"agree": 2, "disagree": 0}, "on_each_pair's_order": {"agree": 1, "disagree": 0}, "mean_difference": -0.1, "mean_absolute_difference_as_percent_of_the_mean_size": 2.5, "mean_absolute_difference_in_changes_between_members_as_percent_of_their_mean_size": 0.0}}}, {"quantity": "the threshold at 0 K of dissociative ionisation, in eV", "methods_and_checks": ["A threshold is the least energy that an electron has to bring for the parts at rest, with no barrier or resonance calculated, and a negative one means that the step gives out energy. Single points in PySCF, in a triple-zeta basis with diffuse functions (quadruple zeta for CCSD(T)), on ωB97X-D3(BJ) structures, with a shared spin–orbit shift and, unless the value is vertical, zero-point energy. A member may never have been made. Each ion has the lowest form that any start reached. Other isomers weren't searched for, and may lie lower. The check that follows covers only the members that are marked as within it. On 16 measured thresholds of dissociative ionisation (of halomethanes, three hydrides and three carbonyls), ωB97M-V is off by a mean of 0.25 eV (2.1%), which passes the limit of 3% that was set beforehand, as do its trends."], "members": [{"member": "e⁻ + BMe2(CH2Ph) → BMe(CH2Ph)⁺ (rearranged) + CH3 + 2 e⁻", "note": "BMe(CH2Ph)⁺ has 1 new B–C contact at a bonding distance (1.79 Å). So this value isn't comparable with an intact ion's.", "ωB97M-V": 10.04, "PBE0-D3(BJ)": 9.95, "r²SCAN-D4": 9.76, "B2GP-PLYP-D3(BJ)": 9.97, "CCSD(T)": 10.12}, {"member": "e⁻ + AlMe2(CH2Ph) → AlMe(CH2Ph)⁺ (rearranged) + CH3 + 2 e⁻", "note": "AlMe(CH2Ph)⁺ has 2 new Al–C contacts at a bonding distance (2.19, 2.24 Å). So this value isn't comparable with an intact ion's.", "ωB97M-V": 9.24, "PBE0-D3(BJ)": 9.16, "r²SCAN-D4": 9.06, "B2GP-PLYP-D3(BJ)": 9.21, "CCSD(T)": 9.33}, {"member": "e⁻ + GaMe2(CH2Ph) → GaMe(CH2Ph)⁺ + CH3 + 2 e⁻", "ωB97M-V": 8.97, "PBE0-D3(BJ)": 8.86, "r²SCAN-D4": 8.79, "B2GP-PLYP-D3(BJ)": 8.88}, {"member": "e⁻ + InMe2(CH2Ph) → InMe(CH2Ph)⁺ + CH3 + 2 e⁻", "ωB97M-V": 8.46, "PBE0-D3(BJ)": 8.29, "r²SCAN-D4": 8.19, "B2GP-PLYP-D3(BJ)": 8.3}], "agreement": {"margin": 0.05, "all methods": {"on_each_member's_sign": {"agree": 4, "disagree": 0}, "on_each_pair's_order": {"agree": 6, "disagree": 0}}, "PBE0-D3(BJ) against ωB97M-V": {"on_each_member's_sign": {"agree": 4, "disagree": 0}, "on_each_pair's_order": {"agree": 6, "disagree": 0}, "mean_difference": -0.113, "mean_absolute_difference_as_percent_of_the_mean_size": 1.2, "mean_absolute_difference_in_changes_between_members_as_percent_of_their_mean_size": 5.8}, "r²SCAN-D4 against ωB97M-V": {"on_each_member's_sign": {"agree": 4, "disagree": 0}, "on_each_pair's_order": {"agree": 6, "disagree": 0}, "mean_difference": -0.228, "mean_absolute_difference_as_percent_of_the_mean_size": 2.5, "mean_absolute_difference_in_changes_between_members_as_percent_of_their_mean_size": 7.8}, "B2GP-PLYP-D3(BJ) against ωB97M-V": {"on_each_member's_sign": {"agree": 4, "disagree": 0}, "on_each_pair's_order": {"agree": 6, "disagree": 0}, "mean_difference": -0.0875, "mean_absolute_difference_as_percent_of_the_mean_size": 1.0, "mean_absolute_difference_in_changes_between_members_as_percent_of_their_mean_size": 8.2}, "CCSD(T) against ωB97M-V": {"on_each_member's_sign": {"agree": 2, "disagree": 0}, "on_each_pair's_order": {"agree": 1, "disagree": 0}, "mean_difference": 0.085, "mean_absolute_difference_as_percent_of_the_mean_size": 0.9, "mean_absolute_difference_in_changes_between_members_as_percent_of_their_mean_size": 1.2}}}, {"quantity": "the threshold at 0 K of dissociative attachment, with the electron on what remains, in eV", "methods_and_checks": ["A threshold is the least energy that an electron has to bring for the parts at rest, with no barrier or resonance calculated, and a negative one means that the step gives out energy. Single points in PySCF, in a triple-zeta basis with diffuse functions (quadruple zeta for CCSD(T)), on ωB97X-D3(BJ) structures, with a shared spin–orbit shift and, unless the value is vertical, zero-point energy. A member may never have been made. Each ion has the lowest form that any start reached. Other isomers weren't searched for, and may lie lower. Thresholds of attachment aren't checked against measurements."], "members": [{"member": "e⁻ + BMe2(CH2Ph) → BMe(CH2Ph)⁻ + CH3", "ωB97M-V": 4.19, "PBE0-D3(BJ)": 4.18, "r²SCAN-D4": 3.98, "B2GP-PLYP-D3(BJ)": 4.15, "CCSD(T)": 4.03}, {"member": "e⁻ + AlMe2(CH2Ph) → AlMe(CH2Ph)⁻ + CH3", "ωB97M-V": 2.39, "PBE0-D3(BJ)": 2.27, "r²SCAN-D4": 2.17, "B2GP-PLYP-D3(BJ)": 2.32, "CCSD(T)": 2.24}, {"member": "e⁻ + GaMe2(CH2Ph) → GaMe(CH2Ph)⁻ + CH3", "ωB97M-V": 1.84, "PBE0-D3(BJ)": 1.79, "r²SCAN-D4": 1.6, "B2GP-PLYP-D3(BJ)": 1.81}, {"member": "e⁻ + InMe2(CH2Ph) → InMe(CH2Ph)⁻ + CH3", "ωB97M-V": 1.08, "PBE0-D3(BJ)": 0.98, "r²SCAN-D4": 0.75, "B2GP-PLYP-D3(BJ)": 0.94}], "agreement": {"margin": 0.05, "all methods": {"on_each_member's_sign": {"agree": 4, "disagree": 0}, "on_each_pair's_order": {"agree": 6, "disagree": 0}}, "PBE0-D3(BJ) against ωB97M-V": {"on_each_member's_sign": {"agree": 4, "disagree": 0}, "on_each_pair's_order": {"agree": 6, "disagree": 0}, "mean_difference": -0.07, "mean_absolute_difference_as_percent_of_the_mean_size": 2.9, "mean_absolute_difference_in_changes_between_members_as_percent_of_their_mean_size": 3.8}, "r²SCAN-D4 against ωB97M-V": {"on_each_member's_sign": {"agree": 4, "disagree": 0}, "on_each_pair's_order": {"agree": 6, "disagree": 0}, "mean_difference": -0.25, "mean_absolute_difference_as_percent_of_the_mean_size": 10.5, "mean_absolute_difference_in_changes_between_members_as_percent_of_their_mean_size": 3.8}, "B2GP-PLYP-D3(BJ) against ωB97M-V": {"on_each_member's_sign": {"agree": 4, "disagree": 0}, "on_each_pair's_order": {"agree": 6, "disagree": 0}, "mean_difference": -0.07, "mean_absolute_difference_as_percent_of_the_mean_size": 2.9, "mean_absolute_difference_in_changes_between_members_as_percent_of_their_mean_size": 3.6}, "CCSD(T) against ωB97M-V": {"on_each_member's_sign": {"agree": 2, "disagree": 0}, "on_each_pair's_order": {"agree": 1, "disagree": 0}, "mean_difference": -0.155, "mean_absolute_difference_as_percent_of_the_mean_size": 4.7, "mean_absolute_difference_in_changes_between_members_as_percent_of_their_mean_size": 0.6}}}]}